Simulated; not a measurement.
{"formula": "Gd2O3", "space_group": "Ia-3", "property": "relaxed structure and ground state", "method": {"name": "BLYP", "program": "dft", "in_general": "The crystal is relaxed with density functional theory in a plane-wave PAW code, using BLYP, a GGA functional, with spin. DFT starts from a learned potential's guess (PET-MAD or PET-OMat) where that lies near the starting structure, and from the starting structure too where the guess goes far. A few collinear magnetic orders are tried wherever a moment survives, and the relaxation keeps the starting symmetry unless such an order lowers it. All this is at 0 K, for perfectly ordered crystals, without zero-point energy, spin–orbit coupling, a Hubbard U or long-range dispersion forces."}, "values": {"volume_Å3_per_atom": 16.48, "density_g_per_cm3": 7.3, "formation_energy_eV_per_atom": -3.63, "band_gap_eV": 3.07, "least_direct_gap_eV": 3.12, "magnetic_order": "ferrimagnetic", "net_spin_moment_μB_per_formula_unit": 0.0, "largest_atomic_spin_moment_μB": 6.8}, "structure": {"cell": {"a": 10.966}, "sites": [["Gd", "8a", 0, 0, 0], ["Gd", "24d", 0.2811, 0, 0.25], ["O", "48e", 0.0992, 0.1407, 0.6294]], "relaxed_in": "BLYP", "starting_structure": "a measured one from the Crystallography Open Database", "before_relaxation": {"space_group": "Ia-3", "cell": {"a": 10.811}, "sites": [["Gd", "8a", 0, 0, 0], ["Gd", "24d", 0.2793, 0, 0.25], ["O", "48e", 0.0986, 0.139, 0.624]]}}, "measured": ["Measured at 293 K: a = 10.811 Å (Delacotte et al., Chemistry of Materials, 2022; COD 4004084). The relaxed volume is 4.4% larger. In the measured cell, the relaxed fractional coordinates put every atom within 0.07 Å of its measured place."], "notes_on_the_results": {"notes": ["Relaxed Gd₂O₃: space group Ia-3, 40 atoms in the primitive cell, 16.48 Å³ per atom, 7.30 g/cm³", "Neighbours: Gd1 has 6 O at 2.36 Å [GdO₆ octahedron, angles 79 to 101°]. Gd2 has 6 O (2 at 2.32, 2 at 2.34 and 2 at 2.42 Å). O has 4 Gd at 2.32 to 2.42 Å. The shortest Gd–Gd distance is 3.64 Å.", "Formation energy: −3.630 eV per atom, from hcp Gd (space group P6_3/mmc, antiferromagnetic in BLYP, unlike the real metal) and O₂ molecules.", "Magnetism: undecided, since the lowest states are too close to rank with confidence. One has a net moment of 3.5 μB per formula unit, and the results here are for another, which is ferrimagnetic, with no net moment. Its opposed Gd moments are equal, as in an antiferromagnet, and it counts as ferrimagnetic only because no symmetry relates their sites. Spins are opposed in 2/3 of the Gd1–Gd2 pairs at 3.64 Å and in 2/3 of the Gd2–Gd2 pairs at 3.66 Å. The moments within atomic spheres, whose radii are about 0.4 of each atom's shortest bond and so grow with it, are Gd1 6.80; Gd2 6.79 and −6.79 μB.", "This is the lowest state found from 54 collinear starts. On the structure relaxed from parallel spins, rougher runs with fewer k-points give the states these energies in meV per Gd, by the share of pairs that are opposed: this order (2/3 of Gd1–Gd2 at 3.64 Å, 2/3 at 4.13 Å and none of Gd1–Gd1 at 5.48 Å), −8.1; half of Gd1–Gd2 at 3.64 Å, half at 4.13 Å and 2/3 of Gd1–Gd1 at 5.48 Å, −7.8; half of Gd1–Gd2 at 3.64 Å, half at 4.13 Å and none of Gd1–Gd1 at 5.48 Å, −7.8; all of Gd1–Gd2 at 3.64 Å, all at 4.13 Å and none of Gd1–Gd1 at 5.48 Å, −5.9; parallel, 0. With the full k-points, and relaxed only where that promised a gain, this state lies 8.1 meV per Gd below parallel spins. Relaxing this order promised next to no gain, so its structure is the one to which the parallel start relaxed. The list leaves out further states, from −7.7 up.", "Band gap (BLYP): 3.07 eV, indirect, from H to Γ. Both edges belong to the spin of the positive moments. The least direct gap within one spin is 3.12 eV, at Γ."]}, "run_times": {"this_calculation": ["The learned potential PET-OMat, first guess at the structure, which DFT may not use (40 atoms): 10 s on 4 vCPUs (AMD EPYC).", "BLYP single point, 5 runs (40 atoms, spin-polarised): from 17 s to 85 s (both of those: 3×3×3 k-mesh, light settings) on 4 vCPUs, summing to 3.4 min.", "BLYP single point, 54 runs (spin-polarised): from 7 s (40 atoms, 3×3×3 k-mesh, light settings) to 1.7 min (80 atoms, 2×2×2 k-mesh, light settings) on 16 vCPUs, summing to 21 min.", "BLYP relaxation (40 atoms, 3×3×3 k-mesh, spin-polarised, 5 steps): 17 s on 16 vCPUs (AMD EPYC).", "BLYP single point with band energies, 2 runs (40 atoms, 4×4×4 k-mesh, spin-polarised): 33 s (bands at 22 k-points) and 2.2 min (bands at 65 k-points) on 16 vCPUs (AMD EPYC).", "Together these used 6.7 vCPU-hours."]}}